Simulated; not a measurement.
{"formula": "BiInS2", "space_group": "P3m1", "property": "refractive index and optical absorption", "method": {"name": "r²SCAN+rVV10 by independent particles, moved to HSE06's gap, without excitons, local fields, phonons or spin–orbit coupling", "program": "dft", "known_error": "In our test on PbTe, whose gap spin–orbit coupling nearly closes, this method falsely made it a solar cell of 28% efficiency."}, "notes": ["Local fields would lower the index and the absorption most for light polarised perpendicular to its layers. In our tests on four layered semiconductors, that index less the one within the layers was 0.2 to 0.6 too high, so a large birefringence may be half the real one, and a small one many times too small or of the wrong sign. If p, d or f levels of Bi form a band edge, spin–orbit coupling mixes them, which can brighten a weak or forbidden transition, though not one that parity forbids.", "The onsets share the error of HSE06's gap. In our tests on 56 compounds of Tl, Pb or Bi, HSE06 without spin–orbit coupling missed the measured gap by 0.5 eV on average, and was usually too wide.", "The remaining notes are on the crystal's structure and ground state.", "Without spin–orbit coupling, the gap in r²SCAN+rVV10 of a compound of Pb, Bi or Po can be far wider than the real one, as it is in PbTe and Bi₂Te₃.", "With spin–orbit coupling a gap in r²SCAN+rVV10 is usually too narrow, so it needn't be nearer the real one than the gap without."], "caution": "Some of these results are doubtful; see the notes after them.", "values": {"refractive_index_at_long_wavelengths": 3.34, "electronic_permittivity": 11.2, "refractive_index_at_589_nm": 4.22, "refractive_index_at_589_nm_by_polarisation": {"across c": 4.27, "along c": 4.11}, "birefringence_at_long_wavelengths": 0.002, "birefringence_at_589_nm": 0.166, "abbe_number": null, "onset_of_direct_absorption_at_1_per_μm_eV": 1.76, "onset_above_band_gap_eV": 0.18, "onset_of_direct_absorption_at_10_per_μm_eV": 1.94, "direct_absorption_at_589_nm_per_μm": 14, "efficiency_of_an_ideal_solar_cell_0.5_μm_thick_by_direct_absorption_percent": 24.2}, "structure": {"cell": {"a": 3.97, "c": 8.609}, "sites": [["Bi", "1a", 0, 0, 0], ["In", "1b", "1/3", "2/3", 0.4176], ["S", "1b", "1/3", "2/3", 0.8291], ["S", "1c", "2/3", "1/3", 0.2169]], "relaxed_in": "r²SCAN+rVV10", "starting_structure": "a calculated one from the Alexandria database"}, "ground_state": {"method": "r²SCAN+rVV10", "program": "dft", "energy_above_hull_meV_per_atom": 215, "magnetic_order": "none"}, "notes_on_the_results": {"notes": ["Spin–orbit coupling takes much of HSE06's least direct gap, so this spectrum, which lacks it, may be far from the real one.", "Every transition is moved up by 0.23 eV, which makes the least direct gap 1.76 eV, as in HSE06. The band gap in HSE06 is 1.58 eV, and without phonons nothing is absorbed between the two.", "The transition across r²SCAN+rVV10's least direct gap, at Γ, is weak: its Kane energy 2|p|²/m is 0.79 eV, as a mean over polarisations (0.00 across c and 2.4 along c). The first transition at that point whose mean Kane energy is 1 eV or more lies 1.26 eV higher.", "The polarisations' onsets lie close together: their spread, from where one reaches 1 per μm to where all do, is 0.01 eV.", "Up to 9 eV, the mean ε₂, smoothed by 0.1 eV, has peaks of 22 at 3.7 eV, 3.7 at 7.2 eV and 3.6 at 8.1 eV.", "Light of 589 nm lies above the direct gap, so the index there is the real part of a complex one, which we haven't tested and which can change fast with the wavelength. The mean index doesn't rise from 656 nm to 486, where it is 4.25 and 4.20, so it has no Abbe number.", "Sunlight (AM1.5G) offers 26.1 mA/cm² above the band gap of 1.58 eV, of which a film 500 nm thick on a mirror, with no reflection at its front, absorbs 20.6 by direct transitions. With only the radiative loss of a perfect absorber with that gap, a film's efficiency would be 24.2%.", "Spin–orbit coupling, which is left out, narrows the least direct gap by 0.71 eV, and may move the onsets by as much. A solar cell's efficiency could be far from this one.", "The remaining notes are on the crystal's structure and ground state.", "Another structure of this formula, one from Alexandria in space group P2_1/m, lies 186 meV per atom below the crystal."]}, "run_times": {"this_property": ["HSE06 single point with band energies (4 atoms, 196 k-points, bands at 6 k-points): 38 s on 16 vCPUs (Intel Xeon).", "r²SCAN+rVV10 single point with independent-particle optics (4 atoms, 196 k-points, 42 bands, k·p interpolation between the k-points): 19 s on 4 vCPUs (Intel Xeon).", "r²SCAN+rVV10 single point with independent-particle optics (4 atoms, 196 k-points, 1 k-point for the optics, 9 empty bands): 23 s on 4 vCPUs (Intel Xeon).", "Together these used 13 vCPU-minutes."]}}